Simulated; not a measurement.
{"formula": "BaIn2PaCl8", "space_group": "Pmmm", "property": "relaxed structure and formation energy", "method": {"name": "r²SCAN+rVV10", "program": "dft", "known_error": "On compounds of Pa to Cm in our tests, with or without rVV10, it missed over 50 measured formation enthalpies by 0.07 to 0.08 eV per atom and 147 volumes by 2.2% on average. Its competing phases and elements may have used any of our builds. Put on one zero, their energies agreed within 0.13 meV per atom in nine of ten, but about one magnetic run in fifty ended in another state."}, "notes": ["The values with spin–orbit coupling rest on a further run, with no atom moved and the spins started along c. All the others leave it out. With Pa to Cm we haven't tested the coupling's effect on the formation energy against measurement, and it can differ much between functionals and between programs.", "The hull is built from a list of measured and predicted phases of these elements, in the same method. Most of those were relaxed by a learned potential and then loosely by DFT, which in a few left the potential's cell as it was.", "In our tests the cohesive energies of Th to Cm missed by up to 1 eV per atom.", "A label such as Cl1 counts that element's sites, in the structure's order.", "The formation energy is relative to bcc Ba, fcc In, tetragonal Pa and Cl₂ molecules.", "Our list of phases has no other structure of this formula, so none was compared.", "Few compounds of Pa have been made, so a missing competing phase is likelier than usual.", "A partly filled 5f shell has several states in r²SCAN, and a calculation can end in one that is up to 0.1 eV per atom above the lowest, with another gap and another ranking of the magnetic orders.", "The moments on protactinium are the spins alone, without the orbital moment, which opposes the spin and is usually as large or larger. The real moments on protactinium, and their order, may be quite different, or they may vanish.", "Protactinium has no stable isotope, so this crystal is radioactive.", "Its gap is called direct or indirect in the zone of the magnetic cell, which is twice as large as the crystal's primitive cell and folds its bands. r²SCAN puts the filled 5f levels of protactinium too high and the empty ones too low, so the real gap may be much wider than r²SCAN's, as it was by 1.5 to 2 eV in our tests of three dioxides.", "With spin–orbit coupling a gap in r²SCAN+rVV10 is usually too narrow, so it needn't be nearer the real one than the gap without.", "r²SCAN+rVV10 can choose the wrong magnetic order, or give one to a crystal that really has none."], "values": {"formation_energy_eV_per_atom": -2.001, "energy_above_hull_meV_per_atom": 49, "cohesive_energy_eV_per_atom": 4.07, "band_gap_eV": 0.92, "gap_is_direct": true, "least_direct_gap_eV": 0.92, "density_g_per_cm3": 4.06, "volume_Å3_per_atom": 30.06, "magnetic_order": "antiferromagnetic", "kind_of_order_is_decided_in_this_method": true, "net_moment_μB_per_formula_unit": 0.0, "formation_energy_with_spin_orbit_eV_per_atom": -1.996, "band_gap_with_spin_orbit_eV": 0.78, "dimensions_of_bonding": 3, "is_polar": false, "nearest_neighbours_Å": {"Pa–Cl": 2.73, "In–Cl": 3.04, "Ba–Cl": 3.1}, "neighbours": {"Ba": "8 Cl (4 at 3.10 and 4 at 3.21 Å) [BaCl₈ cube]", "In": "8 Cl (2 at 3.04, 4 at 3.23 and 2 at 3.33 Å) [distorted InCl₈ cube]", "Pa": "8 Cl (4 at 2.73 and 4 at 2.90 Å) [PaCl₈ cube]", "Cl1": "2 In at 3.04 Å and 2 Ba at 3.10 Å", "Cl2": "2 Pa at 2.90 Å (116° apart) and 2 In at 3.33 Å", "Cl3": "1 Pa at 2.73 Å, 1 Ba at 3.21 Å and 2 In at 3.23 Å"}, "lowest_mixture_of_other_formulas": [{"formula": "PaCl4", "space_group": "I4_1/amd", "share_of_atoms": 0.417, "formation_energy_eV_per_atom": -2.295, "structure_is_from": "the Materials Project"}, {"formula": "In7Cl9", "space_group": "Pa-3", "share_of_atoms": 0.296, "formation_energy_eV_per_atom": -1.137, "structure_is_from": "the Materials Project"}, {"formula": "BaCl2", "space_group": "Pnma", "share_of_atoms": 0.25, "formation_energy_eV_per_atom": -3.03, "structure_is_from": "the Materials Project"}, {"formula": "In", "share_of_atoms": 0.037}], "energy_above_that_mixture_meV_per_atom": 49}, "structure": {"cell": {"a": 4.923, "b": 7.475, "c": 9.802}, "sites": [["Ba", "1a", 0, 0, 0], ["In", "2t", 0.5, 0.5, 0.2458], ["Pa", "1c", 0, 0, 0.5], ["Cl", "2o", 0.5, 0.2518, 0], ["Cl", "2p", 0.5, 0.204, 0.5], ["Cl", "4u", 0, 0.2235, 0.2799]], "relaxed_in": "r²SCAN+rVV10", "before_relaxation": {"source": "a calculated one from the Alexandria database", "space_group": "P2/m", "cell": {"a": 6.297, "b": 9.207, "c": 8.038, "beta": 107.71}, "sites": [["Ba", "1a", 0, 0, 0], ["In", "2l", 0.5, 0.243, 0.5], ["Pa", "1b", 0, 0.5, 0], ["Cl", "2m", 0.4745, 0, 0.2522], ["Cl", "2n", 0.4175, 0.5, 0.1904], ["Cl", "4o", 0.0501, 0.2831, 0.789]]}}, "notes_on_the_results": {"notes": ["DFT reaches this structure both by itself and after a learned potential has taken the relaxation's first steps. No distortion of lower symmetry was looked for, except any that an order of spins or orbitals brings, so the crystal may be unstable against one.", "The crystal's relaxation began in space group P2/m with 12 atoms in the primitive cell, and ended within 0.03 Å of the higher symmetry of space group Pmmm.", "Through its 8 Cl, Ba shares edges with 2 Ba, 8 In and 2 Pa. Through its 8 Cl, In shares edges with 4 Ba, 4 In and 4 Pa. Through its 8 Cl, Pa shares edges with 2 Ba, 8 In and 2 Pa.", "The crystal's strongest bonds, judged by their lengths, formed layers before its relaxation, and now form a three-dimensional network. A bond that joins them, Pa–Cl, has shortened from 4.38 to 2.90 Å.", "A run with spin–orbit coupling can settle in several states, so it was started both afresh and from the saved density of a run without the coupling. The start from the density gives the values with the coupling, since it ended 87 meV per Pa atom below the fresh start, which had a gap of 0.55 eV. These starts can't rule out a still lower state. Each run that read the density was on the DFT code, and its time includes a repeat of the run that saved it."]}, "run_times": {"relaxation_and_ground_state": ["The learned potential PET-MAD, first guess at the structure, which DFT may not use (12 atoms): 15 s on 4 vCPUs (AMD EPYC).", "r²SCAN+rVV10 single point, 5 runs (12 atoms): from 20 s (36 k-points, light settings) to 77 s (24 k-points, spin-polarised) on 4 vCPUs (Intel Xeon), summing to 3.3 min.", "r²SCAN+rVV10 single point, 14 runs (spin-polarised): from 9 s (24 atoms, 16 k-points, light settings) to 27 s (24 atoms, 24 k-points, light settings) on 16 vCPUs, summing to 4.3 min.", "r²SCAN+rVV10 relaxation, 9 runs (spin-polarised): from 7 s (12 atoms, 36 k-points, 2 steps) to 66 s (24 atoms, 72 k-points, 2 steps) on 16 vCPUs, summing to 4.6 min.", "r²SCAN+rVV10 single point with band energies, 3 runs (24 atoms, spin-polarised): from 26 s (16 k-points, bands at 12 k-points) to 82 s (72 k-points, bands at 73 k-points) on 16 vCPUs (Intel Xeon), summing to 3.1 min.", "r²SCAN+rVV10+SOC single point with band energies, 2 runs (24 atoms, 16 k-points): 2.6 min (bands at 12 k-points) and 2.7 min (with a search for the band edges over many further k-points) on 16 vCPUs (Intel Xeon).", "r²SCAN+rVV10+SOC single point with band energies, 2 runs (24 atoms, 16 k-points): 9.1 min (bands at 12 k-points) and 50 min (with a search for the band edges over many further k-points) on 16 vCPUs (Intel Xeon).", "Together these used 20 vCPU-hours."]}}